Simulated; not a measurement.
{"formula": "Nb3Os", "space_group": "Pm-3n", "property": "plasma frequency and Fermi velocity", "method": {"name": "r²SCAN", "program": "The DFT code and BoltzTraP2 26.3.1", "known_error": "In our tests on 28 metals, its plasma frequencies missed the measured ones by 13% in the median and were mostly too high, most of all in the magnets Fe and FeSn, at 1.7 and 2.6 times the measured."}, "notes": ["BoltzTraP2 interpolated the bands from 168 irreducible k-points. The sums over the Fermi surface are at 300 K, without spin–orbit coupling. The plasma frequency is Drude's, unscreened. All electrons are taken to have one mean free path λ, which isn't calculated. Correlations that make electrons heavier are left out."], "values": {"plasma_frequency_eV": 4.84, "rms_fermi_velocity_1e5_m_per_s": 4.74, "resistivity_times_mean_free_path_1e-16_ohm_m2": 10.7}, "structure": {"cell": {"a": 5.147}, "sites": [["Nb", "6c", 0.25, 0, 0.5], ["Os", "2a", 0, 0, 0]], "relaxed_in": "r²SCAN", "starting_structure": "a measured one from the Crystallography Open Database"}, "ground_state": {"method": "r²SCAN", "program": "dft", "energy_above_hull_meV_per_atom": 0, "magnetic_order": "none"}, "notes_on_the_results": {"notes": ["On their own k-mesh, these sums have 0.68 states per eV and atom at the Fermi level."]}, "run_times": {"this_property": ["r²SCAN single point with band energies, 5 runs (8 atoms, 500 k-points): from 9 s (bands at 35 k-points) to 19 s (bands at 168 k-points) on 4 vCPUs (AMD EPYC), summing to 70 s.", "r²SCAN single point with band energies, 2 runs (8 atoms, 500 k-points, bands at 320 k-points): 8 s each on 16 vCPUs (AMD EPYC).", "BoltzTraP2, band interpolation and Boltzmann transport, 3 runs (8 atoms): from 6 s (6 bands, 35 irreducible k-points) to 10 s (8 bands, 168 irreducible k-points) on 4 vCPUs (AMD EPYC), summing to 25 s.", "Together these used 11 vCPU-minutes."]}}